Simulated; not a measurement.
{"formula": "Sm2Mn3Sb4S12", "space_group": "P-1", "property": "electric field gradients and quadrupole couplings", "method": {"name": "r²SCAN", "program": "our DFT code", "known_error": "In our tests on 74 crystals, none a known magnet or with a U, 83 quadrupole couplings lay typically 10% from the measured ones, but small ones can be far off, and in four salts with nearly degenerate d orbitals Fe's Mössbauer splittings were mostly 1.6 to 3 times too large."}, "notes": ["The gradients are for atoms at rest. Vzz is the tensor's principal value of largest size. A coupling is the size of eQVzz/h, for the isotope's tabulated quadrupole moment Q (Stone, IAEA, INDC(NDS)-0833, 2021). A site's number counts its element's sites in the structure's order.", "Spin–orbit coupling is left out, which can move the gradients at and beside Sb. In our tests it moved some heavy elements' by next to nothing, and Bi's in Bi₂Se₃ by over half.", "The gradients are those of the magnetic state, whose order, uneven filling of the orbitals or slight distortion can give a site a gradient or an asymmetry that the structure's symmetry forbids. Where it makes a site's atoms differ, the largest is given. An NQR line leaves out the hyperfine field of that order, which would split it.", "Any hyperfine field from the 4f moments of Sm is left out.", "The remaining notes are on the crystal's structure and ground state.", "Sm is calculated as trivalent, with its 4f electrons held in the core, so their moment and levels are left out. Its PAW file is pslibrary's, regenerated with an added f projector that was set by agreement with VASP.", "Sm's empty 4f level may really lie below the conduction band, and narrow the gap.", "The ground state's values with spin–orbit coupling are our DFT code's without it, plus the changes that VASP finds in r²SCAN, since our DFT code can't add it with our PAW files that hold 4f electrons in the core.", "r²SCAN can choose the wrong magnetic order, or give one to a crystal that really has none."], "caution": "The crystal's structure or ground state is in some doubt; see the notes after the results.", "values": {"sites": {"Sm": {"Vzz_1e21_V_per_m2": null}, "Mn1": {"Vzz_1e21_V_per_m2": -6.63, "asymmetry": 0.14, "isotope": "55Mn", "quadrupole_coupling_size_MHz": 52.9, "highest_NQR_line_MHz": 15.8}, "Mn2": {"Vzz_1e21_V_per_m2": -4.37, "asymmetry": 0.28, "isotope": "55Mn", "quadrupole_coupling_size_MHz": 34.9, "highest_NQR_line_MHz": 10.3}, "Sb1": {"Vzz_1e21_V_per_m2": -15.2, "asymmetry": 0.22, "Vzz_axis": "towards a neighbouring S", "isotope": "121Sb", "quadrupole_coupling_size_MHz": 199, "highest_NQR_line_MHz": 59.1}, "Sb2": {"Vzz_1e21_V_per_m2": -19.5, "asymmetry": 0.22, "Vzz_axis": "at 27° to its shortest bond (to S)", "isotope": "121Sb", "quadrupole_coupling_size_MHz": 256, "highest_NQR_line_MHz": 75.9}, "S1": {"Vzz_1e21_V_per_m2": -9.61, "asymmetry": 0.54, "isotope": "33S", "quadrupole_coupling_size_MHz": 16.1, "highest_NQR_line_MHz": 8.44}, "S2": {"Vzz_1e21_V_per_m2": -5.67, "asymmetry": 0.15, "isotope": "33S", "quadrupole_coupling_size_MHz": 9.51, "highest_NQR_line_MHz": 4.77}, "S3": {"Vzz_1e21_V_per_m2": -4.09, "asymmetry": 0.79, "isotope": "33S", "quadrupole_coupling_size_MHz": 6.87, "highest_NQR_line_MHz": 3.77}, "S4": {"Vzz_1e21_V_per_m2": -5.4, "asymmetry": 0.43, "isotope": "33S", "quadrupole_coupling_size_MHz": 9.06, "highest_NQR_line_MHz": 4.67}, "S5": {"Vzz_1e21_V_per_m2": 8.84, "asymmetry": 0.04, "isotope": "33S", "quadrupole_coupling_size_MHz": 14.8, "highest_NQR_line_MHz": 7.42}, "S6": {"Vzz_1e21_V_per_m2": 10.4, "asymmetry": 0.26, "isotope": "33S", "quadrupole_coupling_size_MHz": 17.4, "highest_NQR_line_MHz": 8.81}}}, "structure": {"cell": {"a": 3.877, "b": 10.202, "c": 12.133, "alpha": 93.6, "beta": 98.51, "gamma": 100.7}, "sites": [["Sm", "2i", 0.1135, 0.3455, 0.8622], ["Mn", "1a", 0, 0, 0], ["Mn", "2i", 0.2229, 0.9937, 0.3822], ["Sb", "2i", 0.2829, 0.7349, 0.8201], ["Sb", "2i", 0.493, 0.3351, 0.5523], ["S", "2i", 0.0832, 0.4712, 0.6526], ["S", "2i", 0.1373, 0.0857, 0.1964], ["S", "2i", 0.187, 0.862, 0.544], ["S", "2i", 0.2677, 0.443, 0.1018], ["S", "2i", 0.4174, 0.8187, 0.024], ["S", "2i", 0.478, 0.1967, 0.7123]], "relaxed_in": "r²SCAN", "starting_structure": "a measured one from the Crystallography Open Database"}, "ground_state": {"method": "r²SCAN", "program": "our DFT code", "energy_above_hull_meV_per_atom": 13, "magnetic_order_without_4f_moments": "antiferromagnetic"}, "notes_on_the_results": {"notes": ["In 10²¹ V/m², Vzz comes out as −5.27 (asymmetry 0.55) at Sm. That isn't given as a value, since the 4f electrons are frozen as a round shell, which leaves out their own gradient.", "By Löwdin's projections, Sb1's p orbital along the axis of Vzz holds 0.83 electrons, and the two across it 0.73 each on average; Sb2's p orbital along the axis of Vzz holds 0.89 electrons, and the two across it 0.75 each on average. These counts move charge from anions to cations, so they compare only between sites with like neighbours, and to about 0.03 electron. In our tests an imbalance of under 0.2 electron followed the gradient poorly.", "The remaining notes are on the crystal's structure and ground state.", "The crystal's relaxation began in space group C2/m with 21 atoms in the primitive cell, and didn't keep that symmetry.", "Without a U, the gap in r²SCAN of a compound with moments on an open d shell can be several times too narrow."]}, "run_times": {"this_property": ["Our DFT code, r²SCAN single point with electric field gradients (42 atoms, 48 k-points, spin-polarised): 82 s on 16 vCPUs (AMD EPYC).", "Our DFT code, r²SCAN single point (42 atoms, 48 k-points, spin-polarised): 2.3 min on 16 vCPUs (AMD EPYC).", "Together these used 59 vCPU-minutes."]}}